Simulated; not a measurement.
{"formula": "MgGa2O4", "space_group": "Fd-3m", "property": "Seebeck coefficient against doping and temperature", "of": {"carriers": "holes"}, "method": {"name": "Boltzmann equation at a constant relaxation time, on r²SCAN's bands with spin–orbit coupling", "program": "The DFT code and BoltzTraP2 26.3.1", "known_error": "In our only tests with gaps over 1 eV in r²SCAN, on three oxides and TiCoSb, whose gaps reach 2.2 eV, it fell short of all 14 measured coefficients, typically by a third."}, "notes": ["BoltzTraP2 interpolated the bands from 87 k-points that symmetry leaves distinct, and misses further points near the edges by about 3 meV.", "Each mass is that of one parabolic band with as many holes and the same conductivity or Seebeck coefficient.", "While one sign of carrier conducts, the coefficient depends on how the relaxation time changes with energy, and not on its length. The second set of values has scattering in proportion to the density of states, which in doped crystals missed measurements by more, nearly always falling short, and sometimes had the wrong sign.", "Doping only moves the Fermi level in the static crystal's bands, which is crude at 10²¹ per cm³. Phonon drag and polarons are left out, and whether the crystal can be so doped or so heated isn't calculated.", "The remaining notes are on the crystal's structure and ground state.", "The gap in r²SCAN is typically 20 to 30% too narrow, by our tests."], "caution": "Some of these results are doubtful; see the notes after them.", "structure": {"origin_choice": 2, "cell": {"a": 8.339}, "sites": [["Mg", "8a", 0.125, 0.125, 0.125], ["Ga", "16d", 0.5, 0.5, 0.5], ["O", "32e", 0.2613, 0.2613, 0.2613]], "relaxed_in": "r²SCAN", "starting_structure": "a calculated one from the Open Quantum Materials Database"}, "values": {"net_doping_per_cm3": [1e+18, 1e+19, 1e+20, 1e+21], "seebeck_coefficient_microvolt_per_K": {"300 K": [807, 609, 414, 240], "600 K": [895, 697, 498, 302], "900 K": [924, 726, 528, 329]}, "seebeck_coefficient_with_scattering_by_density_of_states_microvolt_per_K": {"300 K": [676, 478, 285, 123], "600 K": [832, 633, 436, 250], "900 K": [892, 694, 496, 302]}, "conductivity_over_relaxation_time_1e18_per_ohm_m_s": {"300 K": [0.0087, 0.087, 0.86, 7.8], "600 K": [0.0066, 0.066, 0.66, 6.4], "900 K": [0.0057, 0.057, 0.57, 5.6]}, "fermi_level_below_the_valence_band_top_eV": {"300 K": [-0.16, -0.1, -0.04, 0.02], "600 K": [-0.41, -0.29, -0.17, -0.04], "900 K": [-0.66, -0.48, -0.3, -0.12]}, "conductivity_mass_in_electron_masses": {"300 K": [3.2, 3.2, 3.3, 3.6], "600 K": [4.3, 4.3, 4.3, 4.4], "900 K": [5.0, 5.0, 5.0, 5.0]}, "seebeck_mass_in_electron_masses": {"300 K": [11, 11, 12, 13], "600 K": [11, 11, 11, 11], "900 K": [9.3, 9.4, 9.4, 9.2]}, "highest_power_factor_over_relaxation_time_1e10_W_per_m_K2_s": {"300 K": 45, "600 K": 58, "900 K": 60}, "doping_at_that_power_factor_per_cm3": {"300 K": 1e+21, "600 K": 1e+21, "900 K": 1e+21}, "seebeck_coefficient_at_that_power_factor_microvolt_per_K": {"300 K": 240, "600 K": 302, "900 K": 329}, "gap_of_these_bands_eV": 4.1}, "ground_state": {"method": "r²SCAN", "program": "dft", "energy_above_hull_meV_per_atom": 20, "magnetic_order": "none"}, "notes_on_the_results": {"notes": ["The bands have a gap of 4.10 eV, against a gap of 4.11 eV without spin–orbit coupling.", "Within 0.3 eV of their top, the valence bands have maxima at Γ (one valley, shared by 3 bands), at X (3 valleys, 0.11 eV lower), at a point near k = (0.26, 0, 0) (6 valleys, 0.22 eV lower) and at Γ (one valley, 0.24 eV lower). Here k is in the reciprocal axes of the conventional cell. Valleys with a barrier of under 15 meV between them count as one.", "The highest power factor is sought among the dopings of 10¹⁷ to 10²¹ per cm³ that give the coefficient the carriers' own sign, and leave the Fermi level within 0.5 eV of the gap. At 300, 600 and 900 K it is still rising at one of those limits.", "The remaining notes are on the crystal's structure and ground state.", "The crystal lies 20 meV per atom above another structure of this formula, one from OQMD in space group P4_122."]}, "run_times": {"this_property": ["r²SCAN+SOC single point with band energies, 2 runs (14 atoms, 4×4×4 k-mesh): 8 s (bands at 20 k-points) and 13 s (bands at 85 k-points) on 16 vCPUs.", "r²SCAN+SOC single point with band energies (14 atoms, 4×4×4 k-mesh, bands at 10 k-points): 23 s on 4 vCPUs (Intel Xeon).", "BoltzTraP2, band interpolation and Boltzmann transport (14 atoms, 12 bands, 87 irreducible k-points): 8 s on 4 vCPUs (AMD EPYC).", "BoltzTraP2, band interpolation and search for valleys (14 atoms, 12 bands, 87 irreducible k-points): 4 s on 4 vCPUs (AMD EPYC).", "Together these used 7.9 vCPU-minutes."]}}